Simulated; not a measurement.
{"formula": "YAm4N5", "space_group": "I4/m", "property": "electric field gradients and quadrupole couplings", "method": {"name": "r²SCAN", "program": "dft", "known_error": "In our tests on 74 crystals, none a known magnet or with a U, 83 quadrupole couplings lay typically 10% from the measured ones, but small ones can be far off, and in four salts with nearly degenerate d orbitals Fe's Mössbauer splittings were mostly 1.6 to 3 times too large."}, "notes": ["The gradients are for atoms at rest. Vzz is the tensor's principal value of largest size. A coupling is the size of eQVzz/h, for the isotope's tabulated quadrupole moment Q (Stone, IAEA, INDC(NDS)-0833, 2021). A site's number counts its element's sites in the structure's order.", "Spin–orbit coupling is left out, which can move the gradients at and beside Am. In our tests it moved some heavy elements' by next to nothing, and Bi's in Bi₂Se₃ by over half.", "The gradients are those of the magnetic state, whose order, uneven filling of the orbitals or slight distortion can give a site a gradient or an asymmetry that the structure's symmetry forbids. Where it makes a site's atoms differ, the largest is given. An NQR line leaves out the hyperfine field of that order, which would split it.", "The remaining notes are on the crystal's structure and ground state.", "Nearly all the compounds of Am from which the hull is built are copies of like elements' compounds, so a missing competing phase is likelier than usual.", "A partly filled 5f shell has several states in r²SCAN, and a calculation can end in one that is up to 0.1 eV per atom above the lowest, with another gap and another ranking of the magnetic orders. In our tests, r²SCAN's volumes for metals with moments on americium ran from 4 to 15% too large. In our tests against measurement, r²SCAN bound trivalent americium too weakly, by about 0.8 eV for each Am atom, and tetravalent by 0.4. So it can make americium divalent where it really isn't.", "The ground state's moments on americium are the spins alone, without the orbital moments that spin–orbit coupling brings. In trivalent americium, the usual kind, the orbital moment cancels the spin, so americium may really have no moment.", "DFT can miss strong correlation in the 5f bands of americium, so the real states at the Fermi level may be quite different.", "r²SCAN can give a metal moments that are too large, or that the real one lacks, and can choose the wrong order."], "caution": "Some of these results are doubtful; see the notes after them.", "values": {"sites": {"Y": {"Vzz_1e21_V_per_m2": 0.55, "asymmetry": 0.0}, "Am": {"Vzz_1e21_V_per_m2": null}, "N1": {"Vzz_1e21_V_per_m2": 0.71, "asymmetry": 0.0, "Vzz_axis": "along c (towards a neighbouring Y)", "isotope": "14N", "quadrupole_coupling_size_MHz": 0.351, "highest_NQR_line_MHz": 0.263}, "N2": {"Vzz_1e21_V_per_m2": 0.44, "asymmetry": 0.0, "Vzz_axis": "at right angles to c (along its bonds to Am and Y)", "isotope": "14N", "quadrupole_coupling_size_MHz": 0.219, "highest_NQR_line_MHz": 0.164}}}, "structure": {"cell": {"a": 7.871, "c": 4.98}, "sites": [["Y", "2a", 0, 0, 0], ["Am", "8h", 0.2003, 0.4004, 0], ["N", "2b", 0, 0, 0.5], ["N", "8h", 0.1006, 0.7013, 0]], "relaxed_in": "r²SCAN", "starting_structure": "a guess, made by putting other elements into another crystal's structure, with its cell estimated from like compounds, by learned potentials and a fit to DFT's volumes"}, "ground_state": {"method": "r²SCAN", "program": "dft", "energy_above_hull_meV_per_atom": 18, "magnetic_order": "ferromagnetic"}, "notes_on_the_results": {"notes": ["In 10²¹ V/m², Vzz comes out as +1.86 (asymmetry 0.20) at Am. That isn't given as a value, since the f shell may be partly filled, and this calculation can't be relied on for which of its orbitals are filled.", "By Löwdin's projections, N1's p orbital along the axis of Vzz holds 1.35 electrons, and the two across it 1.35 each on average; N2's p orbital along the axis of Vzz holds 1.34 electrons, and the two across it 1.34 each on average. These counts move charge from anions to cations, so they compare only between sites with like neighbours, and to about 0.03 electron. In our tests an imbalance of under 0.2 electron followed the gradient poorly.", "At Y, a coarser mesh of k-points may change the gradient by up to a quarter, or by 0.04 × 10²¹ V/m² where it is small.", "The remaining notes are on the crystal's structure and ground state.", "Spin–orbit coupling takes the ground state's density of states at the Fermi level from 0.81 to 1.12 per eV per atom. So large a change may come from a sharp peak, and is then unreliable."]}, "run_times": {"this_property": ["r²SCAN single point with electric field gradients, 2 runs (10 atoms, spin-polarised): 2.4 min (1,215 k-points) and 2.7 min (2,592 k-points) on 16 vCPUs (Intel Xeon).", "r²SCAN single point (10 atoms, 640 k-points, spin-polarised): 22 s on 16 vCPUs (AMD EPYC).", "Together these used 86 vCPU-minutes."]}}